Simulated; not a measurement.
{"formula": "CrCo2Ni", "space_group": "P4/mmm", "property": "relaxed structure and formation energy", "method": {"name": "r²SCAN", "program": "dft", "known_error": "On magnetic metals in our tests, it missed measured formation enthalpies by 0.08 eV per atom and volumes by 2% on average. Its competing phases and elements may have used any of our builds. Put on one zero, their energies agreed within 0.13 meV per atom in nine of ten, but about one magnetic run in fifty ended in another state."}, "notes": ["A learned potential took the relaxation's first steps, and DFT finished it. No distortion of lower symmetry was looked for, except any that an order of spins or orbitals brings, so the crystal may be unstable against one.", "The hull is built from a list of measured and predicted phases of these elements, in the same method. Most of those were relaxed by a learned potential and then loosely by DFT, which in a few left the potential's cell as it was.", "In our tests the cohesive energies of 22 transition metals missed by 0.4 eV per atom on average, and a compound carries its elements' errors in proportion.", "The states at the Fermi level are averaged over about 0.1 eV.", "The formation energy is relative to antiferromagnetic bcc Cr, ferromagnetic fcc Co (lower in r²SCAN than its usual form) and ferromagnetic fcc Ni.", "r²SCAN puts the magnetic metals Cr, Fe and Co too low in energy beside many of their compounds, so one that has been made can seem unstable, most of all where that element is among its competing phases. In our tests, the formation energies of CoSb, Co₂P, Zr₂Co, HfCo₂, FeGe, FeSi and Cr₃Si lay about 0.1 to 0.2 eV per atom above measured ones, but those of Pt's alloys with Cr or Fe (CrPt₃, FePt, FePt₃ and Fe₃Pt) lay about as far below.", "r²SCAN can give a metal moments that are too large, or that the real one lacks, and can choose the wrong order."], "caution": "Some of these results are doubtful; see the notes after them.", "structure": {"cell": {"a": 3.497, "c": 3.632}, "sites": [["Cr", "1a", 0, 0, 0], ["Co", "2e", 0, 0.5, 0.5], ["Ni", "1c", 0.5, 0.5, 0]], "relaxed_in": "r²SCAN", "before_relaxation": {"source": "a calculated one from the Alexandria database", "space_group": "P4/mmm", "cell": {"a": 3.545, "c": 3.5}, "sites": [["Cr", "1a", 0, 0, 0], ["Co", "2e", 0, 0.5, 0.5], ["Ni", "1c", 0.5, 0.5, 0]]}}, "values": {"formation_energy_eV_per_atom": 0.114, "energy_above_hull_meV_per_atom": 131, "cohesive_energy_eV_per_atom": 4.28, "band_gap_eV": 0.0, "states_at_fermi_level_per_eV_per_atom": 0.67, "unenhanced_sommerfeld_coefficient_mJ_per_K2_per_mol_of_atoms": 1.58, "density_g_per_cm3": 8.54, "volume_Å3_per_atom": 11.11, "magnetic_order": "ferrimagnetic", "kind_of_order_is_decided_in_this_method": true, "net_moment_μB_per_formula_unit": 0.12, "dimensions_of_bonding": 3, "is_polar": false, "nearest_neighbours_Å": {"Co–Co": 2.47, "Cr–Ni": 2.47}, "neighbours": {"Cr": "4 Ni at 2.47 Å and 8 Co at 2.52 Å [cuboctahedron]", "Co": "4 Co at 2.47 Å, 4 Cr at 2.52 Å and 4 Ni at 2.52 Å [cuboctahedron]", "Ni": "4 Cr at 2.47 Å and 8 Co at 2.52 Å [cuboctahedron]"}, "shortest_distances_of_other_pairs_Å": {"Cr–Cr": 3.5, "Ni–Ni": 3.5}, "lowest_mixture_of_other_formulas": [{"formula": "Co3Ni", "space_group": "P6_3/mmc", "share_of_atoms": 0.5, "formation_energy_eV_per_atom": -0.021, "structure_is_from": "the Materials Project"}, {"formula": "CoNi", "space_group": "Pmma", "share_of_atoms": 0.25, "formation_energy_eV_per_atom": -0.024, "structure_is_from": "our own calculations"}, {"formula": "Cr", "share_of_atoms": 0.25}], "energy_above_that_mixture_meV_per_atom": 131}, "notes_on_the_results": {"notes": ["Another structure of this formula, one built by analogy with a form of VCo₂Ni, in space group R-3m, lies 1 meV per atom above the crystal, which counts as a tie, and has nearly the same volume."]}, "run_times": {"relaxation_and_ground_state": ["The learned potential PET-OMat, first guess at the structure, which DFT may not use (4 atoms): 11 s on 4 vCPUs (AMD EPYC).", "r²SCAN single point, 23 runs: from 7 s (4 atoms, 686 k-points, light settings) to 38 s (8 atoms, 7×7×7 k-mesh, spin-polarised, light settings) on 4 vCPUs (Intel Xeon), summing to 7.4 min.", "r²SCAN relaxation, 4 runs (4 atoms, spin-polarised): from 24 s (810 k-points, 6 steps) to 44 s (810 k-points, 9 steps) on 4 vCPUs (Intel Xeon), summing to 2.2 min.", "r²SCAN relaxation, 4 runs (spin-polarised): from 13 s (8 atoms, 432 k-points, 8 steps) to 39 s (4 atoms, 4,704 k-points, 10 steps) on 16 vCPUs, summing to 2.0 min.", "r²SCAN single point with band energies (4 atoms, 4,608 k-points, bands at 410 k-points, spin-polarised): 15 s on 16 vCPUs (Intel Xeon).", "Together these used 76 vCPU-minutes."]}}